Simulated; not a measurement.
{"formula": "ScPt6Zn5", "space_group": "Cmmm", "property": "Bader charges", "method": {"name": "r²SCAN, with Bader's analysis of the density", "program": "our DFT code", "known_error": "In our tests on over 100 crystals, our DFT code's and VASP's mean charges of an element differed by 0.01 e in the median, and by about 0.3 e at most, in perchlorates, where our DFT code's match a calculation with all the electrons."}, "notes": ["Sites are numbered by element in the order of the structure's list, and are given only where an element's atoms differ by 0.05 e or more.", "A Bader charge is not an oxidation state: in a salt it's usually smaller, and in an alloy it also counts how the atoms share the space.", "Our own script averages the atoms' charges, and gives any maximum of the density on a bond between two like atoms of a non-metal or metalloid to those atoms.", "Electrons between the atoms, as in an electride, count as an atom's unless the density has a maximum there.", "The values leave out spin–orbit coupling."], "structure": {"cell": {"a": 4.063, "b": 12.209, "c": 7.085}, "sites": [["Sc", "2a", 0, 0, 0], ["Pt", "4l", 0, 0.5, 0.2568], ["Pt", "8n", 0, 0.1685, 0.2564], ["Zn", "2d", 0, 0, 0.5], ["Zn", "4i", 0, 0.3293, 0], ["Zn", "4j", 0, 0.3355, 0.5]], "relaxed_in": "r²SCAN", "starting_structure": "a calculated one from the Alexandria database"}, "values": {"mean_charges_e": {"Sc": 1.69, "Pt": -0.79, "Zn": 0.62}, "charges_of_unlike_sites_e": {"Pt1": -0.86, "Pt2": -0.76, "Zn1": 0.66, "Zn2": 0.57, "Zn3": 0.64}, "mean_basin_volumes_Å3": {"Sc": 9.1, "Pt": 19.0, "Zn": 10.5}}, "ground_state": {"method": "r²SCAN", "program": "our DFT code", "energy_above_hull_meV_per_atom": 10, "magnetic_order": "none"}, "run_times": {"this_property": ["Our DFT code, r²SCAN single point with Bader charges (12 atoms, 480 k-points): 57 s on 4 vCPUs (AMD EPYC)."]}}